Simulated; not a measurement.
{"formula": "MnFe2Te3", "space_group": "P2_1/m", "property": "relaxed structure and formation energy", "method": {"name": "r²SCAN+rVV10", "program": "dft", "known_error": "On layered crystals in our tests, it missed measured formation enthalpies by 0.08 eV per atom and volumes by 1.9% on average. Its competing phases and elements may have used any of our builds. Put on one zero, their energies agreed within 0.13 meV per atom in nine of ten, but about one magnetic run in fifty ended in another state."}, "notes": ["A learned potential took the relaxation's first steps, and DFT finished it. No distortion of lower symmetry was looked for, except any that an order of spins or orbitals brings, so the crystal may be unstable against one.", "The values with spin–orbit coupling rest on a further run, with no atom moved and the spins started along c. All the others leave it out.", "The hull is built from a list of measured and predicted phases of these elements, in the same method. Most of those were relaxed by a learned potential and then loosely by DFT, which in a few left the potential's cell as it was.", "In our tests the cohesive energies of 22 transition metals missed by 0.4 eV per atom on average, and a compound carries its elements' errors in proportion.", "The states at the Fermi level are averaged over about 0.1 eV.", "A label such as Fe1 counts that element's sites, in the structure's order.", "Our list of phases has no other structure of this formula, so none was compared.", "r²SCAN+rVV10 can give a metal moments that are too large, or that the real one lacks, and can choose the wrong order."], "caution": "Some of these results are doubtful; see the notes after them.", "values": {"formation_energy_eV_per_atom": -0.228, "energy_above_hull_meV_per_atom": 29, "cohesive_energy_eV_per_atom": 3.7, "band_gap_eV": 0.0, "states_at_fermi_level_per_eV_per_atom": 0.45, "unenhanced_sommerfeld_coefficient_mJ_per_K2_per_mol_of_atoms": 1.07, "density_g_per_cm3": 6.15, "volume_Å3_per_atom": 24.74, "magnetic_order": "antiferromagnetic", "kind_of_order_is_decided_in_this_method": false, "net_moment_μB_per_formula_unit": 0.0, "formation_energy_with_spin_orbit_eV_per_atom": -0.222, "band_gap_with_spin_orbit_eV": 0.0, "dimensions_of_bonding": 2, "is_polar": false, "nearest_neighbours_Å": {"Fe–Fe": 2.52, "Fe–Te": 2.62, "Mn–Te": 2.69}, "neighbours": {"Mn": "5 Te (1 at 2.69, 2 at 2.77 and 2 at 2.88 Å) and 5 Fe (1 at 2.86, 2 at 2.92 and 2 at 3.06 Å)", "Fe1": "2 Fe at 2.52 Å, 4 Te (1 at 2.62, 2 at 2.66 and 1 at 2.67 Å) and 3 Mn (1 at 2.86 and 2 at 2.92 Å)", "Fe2": "2 Fe at 2.61 Å, 4 Te (1 at 2.63 and 3 at 2.64 Å) and 2 Mn at 3.06 Å [FeTe₄ tetrahedron, angles 93 to 121°]", "Te1": "3 Fe (1 at 2.63 and 2 at 2.64 Å) and 1 Mn at 2.69 Å", "Te2": "3 Fe (2 at 2.66 and 1 at 2.67 Å) and 2 Mn at 2.88 Å", "Te3": "2 Fe at 2.62 and 2.64 Å and 2 Mn at 2.77 Å"}, "shortest_distances_of_other_pairs_Å": {"Mn–Mn": 3.82}, "lowest_mixture_of_other_formulas": [{"formula": "FeTe", "space_group": "Cmme", "share_of_atoms": 0.667, "formation_energy_eV_per_atom": -0.103, "structure_is_from": "the Materials Project"}, {"formula": "MnTe", "space_group": "P4/nmm", "share_of_atoms": 0.333, "formation_energy_eV_per_atom": -0.568, "structure_is_from": "our own calculations"}], "energy_above_that_mixture_meV_per_atom": 29}, "structure": {"cell": {"a": 7.637, "b": 3.819, "c": 10.511, "beta": 104.49}, "sites": [["Mn", "2e", 0.2338, 0.25, 0.2036], ["Fe", "2e", 0.0381, 0.25, 0.9332], ["Fe", "2e", 0.5812, 0.25, 0.5768], ["Te", "2e", 0.5874, 0.25, 0.3274], ["Te", "2e", 0.7167, 0.25, 0.9895], ["Te", "2e", 0.9342, 0.25, 0.6765]], "relaxed_in": "r²SCAN+rVV10", "before_relaxation": {"source": "a calculated one from the Alexandria database", "space_group": "P2_1/m", "cell": {"a": 7.954, "b": 3.506, "c": 10.388, "beta": 109.39}, "sites": [["Mn", "2e", 0.232, 0.25, 0.2084], ["Fe", "2e", 0.0318, 0.25, 0.9326], ["Fe", "2e", 0.5903, 0.25, 0.5846], ["Te", "2e", 0.5869, 0.25, 0.3368], ["Te", "2e", 0.7143, 0.25, 0.982], ["Te", "2e", 0.9326, 0.25, 0.673]]}}, "notes_on_the_results": {"notes": ["Through its 5 Te, Mn shares edges with 2 Mn and 5 Fe, and corners with 3 Fe. Through its 4 Te, Fe1 shares edges with 3 Mn and 2 Fe, and corners with 2 Mn and 3 Fe (Fe–Te–Fe 92 to 115°). Through its 4 Te, Fe2 shares edges with 2 Mn and 2 Fe, and corners with 1 Mn and 3 Fe (Fe–Te–Fe 93 to 115°).", "The strongest bonds, judged by their lengths, form layers, and the shortest contact between those is Te–Te at 3.88 Å.", "The formation energy is relative to antiferromagnetic δ-Mn (lower in r²SCAN+rVV10 than its usual form), ferromagnetic bcc Fe and trigonal Te.", "The MnTe in the mixture lies 12 meV per atom below its usual form, which is in space group P6_3/mmc (COD 1537607).", "The magnetic order is undecided, since the lowest states are too close to rank with confidence."]}, "run_times": {"relaxation_and_ground_state": ["The learned potential PET-OMat, first guess at the structure, which DFT may not use (12 atoms): 7 s on 4 vCPUs (AMD EPYC).", "r²SCAN+rVV10 single point (12 atoms, 40 k-points, spin-polarised): 17 s on 4 vCPUs (AMD EPYC).", "r²SCAN+rVV10 single point, 45 runs (spin-polarised, light settings): from 10 s (12 atoms, 160 k-points) to 48 s (24 atoms, 72 k-points) on 16 vCPUs, summing to 19 min.", "r²SCAN+rVV10 relaxation, 9 runs (spin-polarised): from 29 s (24 atoms, 36 k-points, 2 steps) to 1.9 min (24 atoms, 72 k-points, 10 steps) on 16 vCPUs, summing to 10 min.", "r²SCAN+rVV10 relaxation, 2 runs (12 atoms, spin-polarised): 2.6 min (320 k-points, 3 steps) and 6.0 min (120 k-points, 10 steps) on 16 vCPUs.", "r²SCAN+rVV10 single point, 6 runs (spin-polarised, light settings): from 24 s (12 atoms, 160 k-points) to 5.2 min (12 atoms, 144 k-points) on 16 vCPUs (AMD EPYC), summing to 7.9 min.", "r²SCAN+rVV10 single point with band energies (24 atoms, 160 k-points, bands at 140 k-points, spin-polarised): 2.3 min on 16 vCPUs (AMD EPYC).", "r²SCAN+rVV10 single point with density of states (24 atoms, 42 k-points, 336-point k-mesh for the density of states, spin-polarised): 69 s on 16 vCPUs (AMD EPYC).", "r²SCAN+rVV10+SOC single point with density of states (24 atoms, 42 k-points, 336-point k-mesh for the density of states): 4.1 min on 16 vCPUs (AMD EPYC).", "Together these used 14 vCPU-hours."]}}